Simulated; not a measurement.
{"formula": "Ba4Sn3O10", "space_group": "I4/mmm", "property": "point defect", "of": {"defect": "Sb on Sn's site", "site": ["Sn", "4e", 0, 0, 0.1387]}, "method": {"name": "HSE06 supercell at one k-point, with the atoms held where r²SCAN left them after a search in PBEsol, and corrected for its size", "program": "VASP 6.6.1, with our DFT code for the band gap and the permittivities, and pydefect 0.10.1 for the correction", "known_error": "Twenty donors' levels were 0.13 eV from measured ones on average, but the eight deeper than 0.1 eV were 0.3 off and the worst 1.2."}, "notes": ["Charges from +1 to −1 were calculated, in a supercell of 85 atoms whose images lie 9.3 Å apart. There, at one mean-value k-point, away from Γ, VASP relaxed eleven defect structures with PBEsol, and then, with r²SCAN, the best at each charge that the defect held. A relaxation stops, often at its first step in the second functional, once it is predicted to gain under 4 meV more in the first or 8 meV in the second, and that gain is counted. One that runs out of steps may have up to 50 meV left. The size correction (after Kumagai and Oba) uses a static permittivity of 14.9 to 18.6 by axis. Of two sites it is on the one that is lowest at a charge of +1, by 0.13 eV in PBEsol. Its other charges were started only there, and on another site its levels may differ.", "Only the nearest neighbours are listed, so longer bonds may be left out.", "The remaining notes are on the crystal's structure and ground state.", "The gap of an oxide of Zn, Cd, In or tetravalent Sn in r²SCAN is often half the real one."], "caution": "Some of these results are doubtful; see the notes after them.", "structure": {"cell": {"a": 4.143, "c": 29.83}, "sites": [["Ba", "4e", 0, 0, 0.2969], ["Ba", "4e", 0, 0, 0.4313], ["Sn", "2a", 0, 0, 0], ["Sn", "4e", 0, 0, 0.1387], ["O", "4c", 0, 0.5, 0], ["O", "4e", 0, 0, 0.0692], ["O", "4e", 0, 0, 0.2078], ["O", "8g", 0, 0.5, 0.1379]], "relaxed_in": "r²SCAN", "starting_structure": "a calculated one from the Alexandria database"}, "values": {"host_band_gap_eV": 3.13, "stable_charges": [1, 0], "transition_levels": [{"charges": "+1/0", "above_valence_band_eV": 3.11, "below_conduction_band_eV": 0.01, "kind": "shallow donor"}]}, "ground_state": {"method": "r²SCAN", "program": "our DFT code", "energy_above_hull_meV_per_atom": 0, "magnetic_order": "none"}, "notes_on_the_results": {"notes": ["VASP then ran HSE06 on two of the defect's structures and on the perfect cell, with the atoms held. Those are the states that were stable in r²SCAN or might become so, and the hybrid hasn't tested any other charge. The valence-band top is the perfect cell's highest level, moved by r²SCAN's step from its k-point to the true top, and the gap of 3.1 eV is HSE06's by our DFT code. These values leave out spin–orbit coupling, which hardly changes the ground state's gap.", "As the Fermi level rises through the gap, the defect's charge goes from +1 to 0. (+1/0) is shallow: no deeper state of its electron was found, and a hydrogen-like model with a calculated band mass of 0.34 free-electron masses binds it by roughly 0.015 eV. No negative state was found to be stable in the gap.", "Counting from the valence-band top, the study from r²SCAN's energies, in the same gap, has (+1/0) shallow, about 0.015 eV from the conduction-band bottom by a hydrogen-like model.", "At a charge of +1, it has 6 O at 2.00 Å, where Sn had 6 O at 2.07 Å.", "In HSE06 some of the charge is in a band at a charge of 0, so that state is left out.", "At a charge of −1 the extra electrons spread widely from each of the search's usual starting structures that settled in PBEsol, whose conduction band lies too low. So four distorted starting structures were relaxed again at a k-point where that band lies 1.40 eV higher. None gave a settled structure with those electrons localised in the gap. A DX centre isn't ruled out.", "These further numbers aren't settled. A state at a charge of 0 isn't counted, since some of the charge is in a band. If it is counted, then by HSE06's own states, at +1 and 0, (+1/0) lies 0.38 eV inside the conduction band. The energy of so spread an electron depends on the cell. At its one k-point, the perfect crystal's lowest empty level lies 0.75 eV above the conduction-band bottom, and the electron gains up to 0.10 eV by exchange with itself.", "A shallow level's depth isn't the hybrid's own, since the model takes its mass and permittivity from the study in r²SCAN. HSE06 often makes so wide a gap too narrow, by a few tenths of an eV or, in the widest, by over 2 eV, so levels may lie further from one edge or both than is given, and one just inside the true gap may be missed."]}, "run_times": {"this_property": ["Our DFT code, r²SCAN single point (17 atoms, 49 k-points): 8 s on 4 vCPUs (AMD EPYC).", "Our DFT code, HSE06 single point with band energies (17 atoms, 49 k-points, bands at 2 k-points): 71 s on 16 vCPUs (AMD EPYC).", "Our DFT code, r²SCAN single point with band energies (17 atoms, 81 k-points, bands at 4 k-points): 13 s on 4 vCPUs (AMD EPYC).", "Our DFT code, r²SCAN DFPT Γ-point phonons, permittivity and Born charges with their ground state (17 atoms, 81 k-points, further k-points of its own for the field's response): 46 s on 16 vCPUs (AMD EPYC).", "pydefect, finite-size charge corrections, 13 runs: 2 to 3 s each on 4 vCPUs (AMD EPYC), summing to 28 s.", "Its runs, timed or not, include those on the perfect crystal, and the semilocal search for the defect's structures."]}}